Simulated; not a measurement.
{"step": "CH3CH* → CH3* + CH*", "face": "Ru(0001)", "about": "Part of a network of reactions for the thermal atomic layer deposition of Ru on itself. The slab was cut from the crystal at rev-vdW-DF2's lattice (a = 2.711, c = 4.276 Å), and is 6.4 Å thick, with its lowest 50% of atoms held. In rev-vdW-DF2's tests of this slab with Cl, CO and an adatom, a finer k-mesh than the energies' moved an energy of adsorption by up to 0.01 eV (0.5%), a wider cell (where the site was the same) by 0.01 eV (0.6%), and more held layers by 0.07 eV (3.3%), where the percentages are of those energies' mean size.", "method": "Plane-wave PAW DFT in our DFT code. rev-vdW-DF2 made the structures and vibrations, from starts that learned potentials proposed, and r²SCAN+rVV10, optB88-vdW and RPBE are single points on those structures. optB88-vdW is close kin to rev-vdW-DF2, so their agreement shows little, and RPBE has no dispersion, so it binds large fragments too weakly. A star marks what is adsorbed. Each fragment is alone in its cell on a clean face, where a film that grows is crowded and rough. Energies are electronic, with no zero-point energy unless they say so. The slab is Ru64, with its lowest 32 atoms held, in a cell of 1.02 nm² by 22.5 Å, with a dipole correction. Its k-mesh is 2×2 shifted for structures and 3×3 shifted for energies, which are extrapolated from a Gaussian smearing of 0.2 eV. Each energy had a search for lower electronic states. rev-vdW-DF2's also tested for a magnet, and the other methods have spin only where it found one. Wavenumbers are with the slab held still, so by the reduced mass the stretch of a bond to one of its atoms is too low, by up to about half where that atom is much the lighter. Reactants and products are each at their lowest found, and apart, from runs that aren't among those timed here. Atoms count as bonded within 1.22 times the sum of their covalent radii plus 0.1 Å, and hollows of different stacking aren't told apart.", "search": "The learned potential PET-MAD began 18 scans and 40 guesses with the bonds half made, and refined the lowest, which it also tried at 24 other places. Another learned potential climbed from 32 copies of the lowest tops. DFT tried 1 of the lowest paths, and a lower one may exist. Moves between sites and conformers are taken to be faster than the step. One calculator jumped between all these structures, which is the likely cause of any warning on its trajectory's energy.", "known_errors": ["Against 15 barriers of small molecules on Ru, Rh, Ir and NiAl, derived from measurements (three are those of functionals that match molecular beams, one of them RPBE), the mean absolute error was 0.41 eV (46% of the mean size) in rev-vdW-DF2, 0.50 (55%) in r²SCAN+rVV10, 0.35 (39%) in optB88-vdW and 0.16 (18%) in RPBE. On average rev-vdW-DF2 put the 7 from the gas 0.56 eV (77%) too low, the 5 splittings on the surface 0.29 eV (31%) too low and the 3 recombinations 0.28 eV (22%) too high. In rev-vdW-DF2, 29 differences between them of over 0.2 eV (0.87 on average) were 58% off, and 86% had the right sign. So rev-vdW-DF2 missed our pass mark (0.2 eV and 25%, with differences under 50% off and 85% right in sign). RPBE met it. Trends between faces are barely tested. No measured case had a halogen, a precursor or a large ligand, or was on Mo or a silicide.", "A random 162 steps were searched again on PET-MAD alone, about three times as hard and from another seed. In rev-vdW-DF2 its top was over 0.1 eV lower (about 14% of a typical barrier) in 24, and that much higher in 11. Only 10 of the lower ones were converged saddles that lead to the products, and those were at most 0.5 eV lower.", "As a test of the program alone, VASP made r²SCAN+rVV10 single points on the same structures for 1099 steps of smaller fragments without spin. Its barriers differed from our DFT code's by a mean 0.004 eV (0.6% of their mean size), and by at most 0.03."], "outcome": "The top is a saddle that was converged on DFT's forces, with a negative curvature along its mode. DFT relaxations from its two sides gave the structures before and after it. Those could stop at 0.05 eV/Å, so either may be a shelf and no true minimum.", "top_above_the_reactants_eV": {"rev-vdW-DF2": 0.92, "r²SCAN+rVV10": 0.93, "optB88-vdW": 0.92, "RPBE": 1.02, "range": "0.10 eV, 11% of their mean size (0.01 eV without RPBE)"}, "reaction_energy_eV": {"rev-vdW-DF2": -0.5, "r²SCAN+rVV10": -0.62, "optB88-vdW": -0.43, "RPBE": -0.27, "range": "0.35 eV, 77% of their mean size (0.19 eV without RPBE)", "signs": "agree"}, "rates": {"about": "By transition-state theory, at kT/h over the highest in free energy of the top and the two sides, with no tunnelling, diffusion or count of equivalent paths. Where two fragments meet, a constant is per site, and is to be multiplied by both coverages. The adsorbate's atoms vibrate harmonically on a rigid slab, with imaginary modes and those under 50 cm⁻¹ raised to that, which understates the entropy of what is loosely bound.", "°C": [200, 300, 400], "forward": {"rev-vdW-DF2_zero_point_change_to_the_top_eV": -0.04, "rev-vdW-DF2_prefactor_over_the_top_at_300_°C_per_s": "5.7e+12", "log10_rate_constant_per_s": {"rev-vdW-DF2": [3.3, 5.0, 6.3], "r²SCAN+rVV10": [3.2, 4.9, 6.1], "optB88-vdW": [3.3, 5.0, 6.2], "RPBE": [2.2, 4.1, 5.5], "range": [1.1, 0.9, 0.8], "range_without_RPBE": [0.1, 0.1, 0.2]}}, "backward": {"rev-vdW-DF2_zero_point_change_to_the_top_eV": 0.05, "rev-vdW-DF2_prefactor_over_the_top_at_300_°C_per_s": "1.6e+13", "log10_rate_constant_per_s": {"rev-vdW-DF2": [-2.5, 0.3, 2.2], "r²SCAN+rVV10": [-4.0, -0.9, 1.2], "optB88-vdW": [-1.8, 0.9, 2.7], "RPBE": [-1.1, 1.4, 3.2], "range": [2.9, 2.3, 2.0], "range_without_RPBE": [2.2, 1.8, 1.5]}}}, "in_rev-vdW-DF2": {"apart": {"CH3CH*": "C to 3 Ru; H to 1 Ru", "CH3*": "C to 3 Ru", "CH*": "C to 3 Ru"}, "along_the_path": {"before": {"eV_against_the_top_on_the_structures_mesh": -0.77, "parting_C1–C3_Å": 1.5, "bonded": "C to 3 Ru; H to 1 Ru (×2); C to 1 Ru"}, "top": {"eV_against_the_top_on_the_structures_mesh": 0.0, "parting_C1–C3_Å": 1.93, "bonded": "C to 3 Ru; C to 1 Ru"}, "after": {"eV_against_the_top_on_the_structures_mesh": -1.31, "parting_C1–C3_Å": 3.24, "bonded": "C to 3 Ru (×2)"}}, "at_the_top": {"bonds_to_the_slab_Å": {"C1–Ru(s)": [2.05, 2.06, 2.06], "C3–Ru(s)": [2.29]}, "own_bonds_Å": {"C1–H2": 1.1, "C3–H4": 1.09, "C3–H5": 1.11, "C3–H6": 1.09}, "bader_charge_e": -0.46, "bader_charges_e": {"C1": -0.5, "H2": 0.09, "C3": -0.16, "H4": 0.04, "H5": 0.04, "H6": 0.04}, "work_function_eV": {"clean": 5.3, "with_it": 4.82}, "d_band_centre_of_the_bonded_atoms_when_clean_eV": -1.46, "largest_move_of_a_slab_atom_Å": 0.11, "wavenumbers_cm-1": "511i 97 238 270 330 402 455 462 719 818 978 1170 1361 1384 2783 2936 3004 3082", "structure_Å": "C1 0.00 0.00 1.32; H2 -0.50 0.31 2.26; C3 1.40 -0.82 2.37; H4 0.74 -1.49 2.93; H5 2.34 -1.38 2.15; H6 1.67 0.08 2.93; Ru(s) -1.38 -0.87 0.07; Ru(s) 0.06 1.63 0.06; Ru(s) 1.42 -0.82 0.08"}}, "run_times": ["a search for a fragment's poses with the learned potential PET-MAD (70 atoms): 147 s on 16 vCPUs (AMD EPYC).", "a search for a step's saddles with the learned potential PET-MAD (70 atoms): 727 s on 16 vCPUs (AMD EPYC).", "rev-vdW-DF2 search for a saddle and its ends in our DFT code, with the learned potential PET-MAD choosing the steps (70 atoms): 360 s on 16 vCPUs (AMD EPYC).", "rev-vdW-DF2 relaxation of a slab in our DFT code (64 atoms): 29 s on 16 vCPUs (AMD EPYC).", "rev-vdW-DF2 single point on a slab in our DFT code, with a search for lower electronic states, 3 runs (64 to 70 atoms): 16 to 310 s each on 16 vCPUs (AMD EPYC).", "r²SCAN+rVV10 single point on a slab in our DFT code, with a search for lower electronic states, 2 runs (64 to 70 atoms): 130 to 164 s each on 16 vCPUs (AMD EPYC).", "optB88-vdW single point on a slab in our DFT code, with a search for lower electronic states, 2 runs (64 to 70 atoms): 32 to 49 s each on 16 vCPUs (AMD EPYC).", "RPBE single point on a slab in our DFT code, with a search for lower electronic states, 2 runs (64 to 70 atoms): 24 to 36 s each on 16 vCPUs (AMD EPYC).", "searches for saddles and their ends with a learned potential, and not DFT (70 atoms): 36 s on one shared H100.", "rev-vdW-DF2 force constants of an adsorbate by finite differences in our DFT code (70 atoms): 404 s on 16 vCPUs (AMD EPYC)."]}